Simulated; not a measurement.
{"formula": "BaHfZn4", "space_group": "P6/mmm", "property": "orbital make-up of the electronic states", "method": {"name": "r²SCAN, with Löwdin's projections of the states", "program": "our DFT code", "known_error": "In our tests on 61 crystals, our DFT code and VASP agreed within 0.05 eV on a centre and 1 point on a share nine times in ten, but another choice of orbitals often changes a share by 10 to 60% of itself, and typically moves a centre by 0.1 eV, or by 0.3 for an early metal's d and 0.7 for a metal's p."}, "notes": ["Our DFT code projects the states on free atoms' orbitals, made orthogonal by Löwdin's method, and our own script averages over energy, so counts and shares are approximate.", "A shell's centre is the mean energy of the middle 80% of its filled states, over all its element's atoms, and its marks are the means around their 10% and 90% points. Its count includes its share of the bonds, so a formally empty shell has one too.", "In our tests against measurement (in arXiv:1505.05245 and arXiv:2007.11150), r²SCAN put the d states of Zn and Cd 1.6 to 3.2 eV too high.", "Energies are from the Fermi level, and states are counted down to −17 eV. A shell may have gaps between its marks, so its centre is a mean and needn't be a level. Weight in a distant band can pull a mark far out, and the centre too.", "Densities of states are of both spins, and are converged to about 5%, except beside narrow peaks and in dips. Those at the Fermi level are averaged over about 0.1 eV, so beside a steep edge they take in its tail.", "The rest of the states lies in shells that aren't named, such as most elements' outer s, or in no orbital, as between the atoms. Most metals' empty p shells aren't projected on, so their neighbours' counts and shares take in part of that weight.", "The empty d shell of Ba is projected on for the shares, and not for the counts.", "The d shell of Ba is wide enough to take in part of the neighbours' states, so its weight at the Fermi level can be too high.", "These states are calculated without spin–orbit coupling, which would split Ba 5p and Hf 5d."], "values": {"filled_shells": {"Ba 5p": {"electrons_per_atom": 6.0, "centre_eV": -14.07, "lower_mark_eV": -14.3, "upper_mark_eV": -13.9}, "Hf 5d": {"electrons_per_atom": 4.0, "centre_eV": -2.02, "lower_mark_eV": -6.0, "upper_mark_eV": -0.4}, "Zn 3d": {"electrons_per_atom": 9.9, "centre_eV": -7.33, "lower_mark_eV": -7.8, "upper_mark_eV": -6.8}}, "states_at_the_fermi_level_per_eV_per_atom": 0.55, "mean_states_per_eV_per_atom_in_ranges_from_the_fermi_level": {"−1.5 to 0 eV": 0.58, "−0.3 to 0 eV": 0.45, "0 to 0.3 eV": 0.52, "0 to 1.5 eV": 0.52}, "shares_at_the_fermi_level_percent": {"Hf 5d": 32, "Ba 5d": 32, "Zn 3d": 1, "the rest": 34}, "states_at_the_fermi_level_per_eV_per_atom_of_its_element": {"Ba 5d": 1.07, "Hf 5d": 1.07, "Zn 3d": 0.012}}, "structure": {"cell": {"a": 4.373, "c": 7.92}, "sites": [["Ba", "1a", 0, 0, 0], ["Hf", "1b", 0, 0, 0.5], ["Zn", "4h", "1/3", "2/3", 0.3254]], "relaxed_in": "r²SCAN", "starting_structure": "a guess, made by putting other elements into a known structure and scaling its cell"}, "ground_state": {"method": "r²SCAN", "program": "our DFT code", "energy_above_hull_meV_per_atom": 0, "magnetic_order": "none"}, "notes_on_the_results": {"notes": ["Within 1.5 eV of the Fermi level the density of states, per eV and atom and averaged over about 0.1 eV, is highest (1.10) at −1.00 eV. It stays above half of that from −1.18 to −0.83 eV. Within 1.5 eV of the Fermi level it is lowest (0.24) at the lower end of that range."]}, "run_times": {"this_property": ["Our DFT code, r²SCAN single point with density of states, 2 runs (6 atoms, 405 k-points, 2,601-point k-mesh for the density of states): 25 to 30 s each on 4 vCPUs (AMD EPYC).", "Of these, the runs added for the analysis of the shells (methods run: r²SCAN) used 2.0 vCPU-minutes.", "Of these, the runs added for the analysis of the Fermi level (methods run: r²SCAN) used 1.7 vCPU-minutes.", "A calculation may also rest on runs that weren't added for it."]}}